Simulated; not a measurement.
{"formula": "MnIr2", "space_group": "Pnma", "property": "orbital make-up of the electronic states", "method": {"name": "r²SCAN, with Löwdin's projections of the states", "program": "our DFT code", "known_error": "In our tests on 61 crystals, our DFT code and VASP agreed within 0.05 eV on a centre and 1 point on a share nine times in ten, but another choice of orbitals often changes a share by 10 to 60% of itself, and typically moves a centre by 0.1 eV, or by 0.3 for an early metal's d and 0.7 for a metal's p."}, "notes": ["Our DFT code projects the states on free atoms' orbitals, made orthogonal by Löwdin's method, and our own script averages over energy, so counts and shares are approximate.", "A shell's centre is the mean energy of the middle 80% of its filled states, over all its element's atoms, and its marks are the means around their 10% and 90% points. Its count includes its share of the bonds, so a formally empty shell has one too.", "Energies are from the Fermi level, and states are counted down to −12 eV. A shell may have gaps between its marks, so its centre is a mean and needn't be a level. Weight in a distant band can pull a mark far out, and the centre too.", "Densities of states are of both spins, and are converged to about 5%, except beside narrow peaks and in dips. Those at the Fermi level are averaged over about 0.1 eV, so beside a steep edge they take in its tail.", "The rest of the states lies in shells that aren't named, such as most elements' outer s, or in no orbital, as between the atoms. Most metals' empty p shells aren't projected on, so their neighbours' counts and shares take in part of that weight.", "These states are calculated without spin–orbit coupling, which would split Ir 5d.", "The remaining notes are on the crystal's structure and ground state.", "A non-collinear magnetic order, of which none was calculated, may be lower.", "r²SCAN can give a metal moments that are too large, or that the real one lacks, and can choose the wrong order.", "r²SCAN's large moments on Mn made several metals' volumes over 5% too large in our tests."], "values": {"filled_shells": {"Mn 3d": {"electrons_per_atom": 5.6, "centre_eV": -2.93, "lower_mark_eV": -5.5, "upper_mark_eV": -1.0}, "Ir 5d": {"electrons_per_atom": 7.9, "centre_eV": -3.72, "lower_mark_eV": -6.3, "upper_mark_eV": -0.9}}, "states_at_the_fermi_level_per_eV_per_atom": 0.72, "mean_states_per_eV_per_atom_in_ranges_from_the_fermi_level": {"−1.5 to 0 eV": 0.94, "−0.3 to 0 eV": 0.82, "0 to 0.3 eV": 0.76, "0 to 1.5 eV": 0.79}, "shares_at_the_fermi_level_percent": {"Ir 5d": 72, "Mn 3d": 19, "the rest": 9}, "states_at_the_fermi_level_per_eV_per_atom_of_its_element": {"Mn 3d": 0.41, "Ir 5d": 0.78}}, "structure": {"cell": {"a": 4.737, "b": 4.341, "c": 8.071}, "sites": [["Mn", "4c", 0.1616, 0.25, 0.1649], ["Ir", "4c", 0.1649, 0.25, 0.834], ["Ir", "4c", 0.1616, 0.25, 0.4956]], "relaxed_in": "r²SCAN", "starting_structure": "a calculated one from the Alexandria database"}, "ground_state": {"method": "r²SCAN", "program": "our DFT code", "energy_above_hull_meV_per_atom": 79, "magnetic_order": "antiferromagnetic"}, "notes_on_the_results": {"notes": ["Within 1.5 eV of the Fermi level the density of states, per eV and atom and averaged over about 0.1 eV, is highest (1.19) at −1.45 eV. Within 1.5 eV of the Fermi level it is lowest (0.62) at the upper end of that range."]}, "run_times": {"this_property": ["Our DFT code, r²SCAN single point with density of states (12 atoms, 320 k-points, 1,680-point k-mesh for the density of states, spin-polarised): 2.0 min on 16 vCPUs (AMD EPYC)."]}}